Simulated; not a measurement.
{"formula": "Ti4Ni3Ru", "space_group": "P4/mmm", "property": "Bader charges", "method": {"name": "r²SCAN, with Bader's analysis of the density", "program": "our DFT code", "known_error": "In our tests on over 100 crystals, our DFT code's and VASP's mean charges of an element differed by 0.01 e in the median, and by about 0.3 e at most, in perchlorates, where our DFT code's match a calculation with all the electrons."}, "notes": ["Sites are numbered by element in the order of the structure's list, and are given only where an element's atoms differ by 0.05 e or more.", "A Bader charge is not an oxidation state: in a salt it's usually smaller, and in an alloy it also counts how the atoms share the space.", "Our own script averages the atoms' charges, and gives any maximum of the density on a bond between two like atoms of a non-metal or metalloid to those atoms.", "Electrons between the atoms, as in an electride, count as an atom's unless the density has a maximum there.", "The remaining notes are on the crystal's structure and ground state.", "r²SCAN can give a metal moments that are too large, or that the real one lacks, and can choose the wrong order."], "values": {"mean_charges_e": {"Ti": 1.35, "Ni": -1.21, "Ru": -1.74}, "charges_of_unlike_sites_e": {"Ni1": -1.34, "Ni2": -1.09, "Ni3": -1.21}, "mean_basin_volumes_Å3": {"Ti": 9.9, "Ni": 16.3, "Ru": 21.0}}, "structure": {"cell": {"a": 4.307, "c": 5.902}, "sites": [["Ti", "4i", 0, 0.5, 0.2463], ["Ni", "1a", 0, 0, 0], ["Ni", "1b", 0, 0, 0.5], ["Ni", "1c", 0.5, 0.5, 0], ["Ru", "1d", 0.5, 0.5, 0.5]], "relaxed_in": "r²SCAN", "starting_structure": "a calculated one from the Alexandria database"}, "ground_state": {"method": "r²SCAN", "program": "our DFT code", "energy_above_hull_meV_per_atom": 68, "magnetic_order": "antiferromagnetic"}, "run_times": {"this_property": ["Our DFT code, r²SCAN single point with Bader charges (32 atoms, 192 k-points, spin-polarised): 71 s on 16 vCPUs (AMD EPYC)."]}}